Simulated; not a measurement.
{"formula": "Mg4Al3", "space_group": "P6_3/m", "property": "orbital make-up of the electronic states", "method": {"name": "r²SCAN, with Löwdin's projections of the states", "program": "our DFT code", "known_error": "In our tests on 61 crystals, our DFT code and VASP agreed within 0.05 eV on a centre and 1 point on a share nine times in ten, but another choice of orbitals often changes a share by 10 to 60% of itself, and typically moves a centre by 0.1 eV, or by 0.3 for an early metal's d and 0.7 for a metal's p."}, "notes": ["Our DFT code projects the states on free atoms' orbitals, made orthogonal by Löwdin's method, and our own script averages over energy, so counts and shares are approximate.", "A shell's centre is the mean energy of the middle 80% of its filled states, over all its element's atoms, and its marks are the means around their 10% and 90% points. Its count includes its share of the bonds, so a formally empty shell has one too.", "Energies are from the Fermi level, and states are counted down to −17 eV. A shell may have gaps between its marks, so its centre is a mean and needn't be a level. Weight in a distant band can pull a mark far out, and the centre too.", "Densities of states are of both spins, and are converged to about 5%, except beside narrow peaks and in dips. Those at the Fermi level are averaged over about 0.1 eV, so beside a steep edge they take in its tail."], "caution": "Some of these results are doubtful; see the notes after them.", "values": {"filled_shells": {"Al 3p": {"electrons_per_atom": 2.8, "centre_eV": -3.28, "lower_mark_eV": -6.7, "upper_mark_eV": -0.7}}, "states_at_the_fermi_level_per_eV_per_atom": 0.45, "mean_states_per_eV_per_atom_in_ranges_from_the_fermi_level": {"−1.5 to 0 eV": 0.36, "−0.3 to 0 eV": 0.42, "0 to 0.3 eV": 0.42, "0 to 1.5 eV": 0.41}, "shares_at_the_fermi_level_percent": {"Al 3p": 46, "the rest": 54}, "states_at_the_fermi_level_per_eV_per_atom_of_its_element": {"Al 3p": 0.48}}, "structure": {"cell": {"a": 7.988, "c": 4.92}, "sites": [["Mg", "2c", "1/3", "2/3", 0.25], ["Mg", "6h", 0.0366, 0.2403, 0.25], ["Al", "6h", 0.4835, 0.3869, 0.25]], "relaxed_in": "r²SCAN", "starting_structure": "a calculated one from the Open Quantum Materials Database"}, "ground_state": {"method": "r²SCAN", "program": "our DFT code", "energy_above_hull_meV_per_atom": 59, "magnetic_order": "none"}, "notes_on_the_results": {"notes": ["Within 1.5 eV of the Fermi level the density of states, per eV and atom and averaged over about 0.1 eV, is highest (0.45) at +0.05 eV. Within 1.5 eV of the Fermi level it is lowest (0.29) at −0.90 eV.", "The rest of the states lies in shells that aren't named, such as most elements' outer s, or in no orbital, as between the atoms. At the Fermi level it is so large that the named shells are a poor description. Most metals' empty p shells aren't projected on, so their neighbours' counts and shares take in part of that weight.", "The remaining notes are on the crystal's structure and ground state.", "Another structure of this formula, one from Alexandria in space group P6/mmm, lies 19 meV per atom below the crystal."]}, "run_times": {"this_property": ["Our DFT code, r²SCAN single point with density of states (14 atoms, 175 k-points, 1,400-point k-mesh for the density of states): 12 s on 16 vCPUs (AMD EPYC)."]}}